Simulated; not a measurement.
{"formula": "Ba5Zr2N6", "space_group": "P-1", "property": "band gap under pressure", "method": {"name": "r²SCAN, from cells of slightly less and more volume with the shape and atoms relaxed, at 0 K", "program": "dft", "known_error": "In our tests of r²SCAN on nine mostly stiff crystals without moments, the gap's dE/d ln V was on average 1.0 eV from the measured one and its dE/dP 7 meV per GPa, though a soft crystal's error per GPa can be many times that."}, "notes": ["The remaining notes are on the crystal's structure and ground state.", "The gap in r²SCAN is typically 20 to 30% too narrow, by our tests."], "caution": "The crystal's structure or ground state is in some doubt; see the notes after the results.", "structure": {"cell": {"a": 6.677, "b": 9.926, "c": 9.94, "alpha": 105.79, "beta": 102.45, "gamma": 108.5}, "sites": [["Ba", "2i", 0.0261, 0.2087, 0.037], ["Ba", "2i", 0.1273, 0.3493, 0.44], ["Ba", "2i", 0.1795, 0.9319, 0.396], ["Ba", "2i", 0.189, 0.4921, 0.865], ["Ba", "2i", 0.4374, 0.0918, 0.8717], ["Zr", "2i", 0.4233, 0.6483, 0.3075], ["Zr", "2i", 0.4614, 0.7398, 0.7032], ["N", "2i", 0.2279, 0.6679, 0.1338], ["N", "2i", 0.2547, 0.0602, 0.1939], ["N", "2i", 0.2385, 0.758, 0.8128], ["N", "2i", 0.2625, 0.1837, 0.6458], ["N", "2i", 0.2736, 0.677, 0.477], ["N", "2i", 0.4464, 0.433, 0.2593]], "relaxed_in": "r²SCAN", "starting_structure": "a guess, made by putting other elements into another crystal's structure, and relaxing or resizing it with learned potentials"}, "values": {"gap_slope_with_pressure_meV_per_GPa": 58.8, "gap_slope_with_log_volume_eV": -3.49, "least_direct_gap_slope_with_log_volume_eV": -3.69, "hydrostatic_bulk_modulus_GPa": 59.4}, "ground_state": {"method": "r²SCAN", "program": "dft", "energy_above_hull_meV_per_atom": 8, "band_gap_eV": 1.9, "magnetic_order": "none"}, "notes_on_the_results": {"notes": ["With 2% less and more volume (steps of 0.02 in ln V), and the shape and atoms relaxed, the pressure changes by +1.24 and −1.14 GPa, which is a bulk modulus of 59.4 GPa. Each 1% of volume changes a by 0.30%, b by 0.28% and c by 0.36%, and the angles too.", "The r²SCAN gap changes by +69 meV when squeezed and by −71 meV when stretched, so dE/d ln V is −3.49 eV and dE/dP is 58.8 meV per GPa.", "The least direct gap changes by +76 meV when squeezed and by −72 meV when stretched, so its dE/d ln V is −3.69 eV and its dE/dP is 62.2 meV per GPa.", "The remaining notes are on the crystal's structure and ground state.", "Learned potentials relaxed some other structures of this formula and put them higher, and DFT didn't calculate them, so one may still be lower."]}, "run_times": {"this_property": ["r²SCAN relaxation in a fixed cell, 11 runs (26 atoms, 80 k-points): from 41 s (3 steps) to 77 s (5 steps) on 16 vCPUs, summing to 11 min.", "r²SCAN single point with band energies, 3 runs (26 atoms, 24 k-points, bands at 80 k-points): 29 to 57 s each on 16 vCPUs, summing to 1.9 min.", "Together these used 3.6 vCPU-hours."]}}